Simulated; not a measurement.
{"step": "C2H4* → 2 CH2*", "face": "Mo₅Si₃(110)", "about": "Part of a network of reactions for the thermal atomic layer deposition of Mo5Si3 on itself. The slab was cut from the crystal at rev-vdW-DF2's lattice (a = 9.661, c = 4.905 Å), and is 6.8 Å thick, with its lowest 39% of atoms held and Si outermost. In rev-vdW-DF2 it had the lowest surface energy of 18 endings of 3 low-index faces that aren't polar, each in its smallest cell, at chemical potentials midway between those of the film's equilibria with its two neighbouring solids. In rev-vdW-DF2's tests of this slab with Cl, CO and an adatom, a finer k-mesh than the energies' moved an energy of adsorption by up to 0.01 eV (0.7%), a wider cell (where the site was the same) by 0.010 eV (0.5%), and more held layers by 0.11 eV (5.8%), where the percentages are of those energies' mean size.", "method": "Plane-wave PAW DFT in our DFT code. rev-vdW-DF2 made the structures and vibrations, from starts that learned potentials proposed, and r²SCAN+rVV10, optB88-vdW and RPBE are single points on those structures. optB88-vdW is close kin to rev-vdW-DF2, so their agreement shows little, and RPBE has no dispersion, so it binds large fragments too weakly. A star marks what is adsorbed. Each fragment is alone in its cell on a clean face, where a film that grows is crowded and rough. Energies are electronic, with no zero-point energy unless they say so. The slab is Mo30Si24, with its lowest 21 atoms held, in a cell of 1.01 nm² by 22.5 Å, with a dipole correction. Its k-mesh is 2×2 shifted for structures and 3×3 for energies, which are extrapolated from a Gaussian smearing of 0.2 eV. Each energy had a search for lower electronic states. rev-vdW-DF2's also tested for a magnet, and the other methods have spin only where it found one. Wavenumbers are with the slab held still, so by the reduced mass the stretch of a bond to one of its atoms is too low, by up to about half where that atom is much the lighter. Reactants and products are each at their lowest found, and apart, from runs that aren't among those timed here. Free molecules and solids were relaxed in rev-vdW-DF2 too, in cells and meshes of their own, and each method has one cutoff for them and the slab. Atoms count as bonded within 1.22 times the sum of their covalent radii plus 0.1 Å, and hollows of different stacking aren't told apart.", "search": "The learned potential PET-MAD began 18 scans and 40 guesses with the bonds half made, and refined the lowest, which it also tried at 24 other places. Another learned potential climbed from 32 copies of the lowest tops. DFT tried 1 of the lowest paths, and a lower one may exist. Moves between sites and conformers are taken to be faster than the step. One calculator jumped between all these structures, which is the likely cause of any warning on its trajectory's energy.", "known_errors": ["Against 15 barriers of small molecules on Ru, Rh, Ir and NiAl, derived from measurements (three are those of functionals that match molecular beams, one of them RPBE), the mean absolute error was 0.41 eV (46% of the mean size) in rev-vdW-DF2, 0.50 (55%) in r²SCAN+rVV10, 0.35 (39%) in optB88-vdW and 0.16 (18%) in RPBE. On average rev-vdW-DF2 put the 7 from the gas 0.56 eV (77%) too low, the 5 splittings on the surface 0.29 eV (31%) too low and the 3 recombinations 0.28 eV (22%) too high. In rev-vdW-DF2, 29 differences between them of over 0.2 eV (0.87 on average) were 58% off, and 86% had the right sign. So rev-vdW-DF2 missed our pass mark (0.2 eV and 25%, with differences under 50% off and 85% right in sign). RPBE met it. Trends between faces are barely tested. No measured case had a halogen, a precursor or a large ligand, or was on Mo or a silicide.", "A random 162 steps were searched again on PET-MAD alone, about three times as hard and from another seed. In rev-vdW-DF2 its top was over 0.1 eV lower (about 14% of a typical barrier) in 24, and that much higher in 11. Only 10 of the lower ones were converged saddles that lead to the products, and those were at most 0.5 eV lower.", "As a test of the program alone, VASP made r²SCAN+rVV10 single points on the same structures for 1099 steps of smaller fragments without spin. Its barriers differed from our DFT code's by a mean 0.004 eV (0.6% of their mean size), and by at most 0.03."], "outcome": "The top is a saddle that was converged on DFT's forces, with a negative curvature along its mode. DFT relaxations from its two sides gave the structures before and after it. Those could stop at 0.05 eV/Å, so either may be a shelf and no true minimum.", "top_above_the_reactants_eV": {"rev-vdW-DF2": 1.42, "r²SCAN+rVV10": 1.55, "optB88-vdW": 1.45, "RPBE": 1.68, "range": "0.26 eV, 17% of their mean size (0.13 eV without RPBE)"}, "top_above_the_free_molecule_eV": {"rev-vdW-DF2": -0.03, "r²SCAN+rVV10": -0.07, "optB88-vdW": 0.03, "RPBE": 0.76, "range": "0.83 eV, 373% of their mean size (0.10 eV without RPBE)", "signs": "differ, but only by RPBE's"}, "reaction_energy_eV": {"rev-vdW-DF2": 0.33, "r²SCAN+rVV10": 0.23, "optB88-vdW": 0.33, "RPBE": 0.33, "range": "0.10 eV, 33% of their mean size (0.10 eV without RPBE)", "signs": "agree"}, "rates": {"about": "By transition-state theory, at kT/h over the highest in free energy of the top and the two sides, with no tunnelling, diffusion or count of equivalent paths. Where two fragments meet, a constant is per site, and is to be multiplied by both coverages. The adsorbate's atoms vibrate harmonically on a rigid slab, with imaginary modes and those under 50 cm⁻¹ raised to that, which understates the entropy of what is loosely bound.", "°C": [200, 300, 400], "forward": {"rev-vdW-DF2_zero_point_change_to_the_top_eV": -0.09, "rev-vdW-DF2_prefactor_over_the_top_at_300_°C_per_s": "2.9e+12", "log10_rate_constant_per_s": {"rev-vdW-DF2": [-1.8, 0.8, 2.6], "r²SCAN+rVV10": [-3.1, -0.3, 1.6], "optB88-vdW": [-2.1, 0.5, 2.3], "RPBE": [-4.5, -1.5, 0.7], "range": [2.7, 2.3, 1.9], "range_without_RPBE": [1.3, 1.1, 1.0]}}, "backward": {"rev-vdW-DF2_zero_point_change_to_the_top_eV": -0.01, "rev-vdW-DF2_prefactor_over_the_top_at_300_°C_per_s": "6.1e+12", "log10_rate_constant_per_s": {"rev-vdW-DF2": [1.2, 3.3, 4.7], "r²SCAN+rVV10": [-1.2, 1.2, 3.0], "optB88-vdW": [0.9, 3.0, 4.4], "RPBE": [-1.5, 1.0, 2.8], "range": [2.7, 2.3, 1.9], "range_without_RPBE": [2.4, 2.1, 1.7]}}, "from_the_gas": {"about": "Of an ideal gas that is trapped at every collision, and then either leaves or takes this step, on 15 sites a nm².", "collisions_per_site_and_s_at_10_Pa": [15000.0, 14000.0, 13000.0], "log10_chance_per_collision": {"rev-vdW-DF2": [-3.8, -3.8, -3.7], "r²SCAN+rVV10": [-3.3, -3.4, -3.4], "optB88-vdW": [-4.4, -4.3, -4.2], "RPBE": [-12.1, -10.7, -9.6], "range": [8.8, 7.3, 6.2], "range_without_RPBE": [1.1, 0.9, 0.8]}}}, "in_rev-vdW-DF2": {"apart": {"C2H4*": "C to 1 Si (×2)", "CH2*": "C to 2 Si"}, "along_the_path": {"before": {"eV_against_the_top_on_the_structures_mesh": -0.88, "parting_C1–C4_Å": 1.43, "bonded": "C to 1 Mo; C to 2 Mo; H to 1 Mo"}, "top": {"eV_against_the_top_on_the_structures_mesh": 0.0, "parting_C1–C4_Å": 2.12, "bonded": "C to 1 Mo and 1 Si; C to 2 Mo"}, "after": {"eV_against_the_top_on_the_structures_mesh": -0.2, "parting_C1–C4_Å": 2.66, "bonded": "C to 1 Mo and 1 Si; C to 2 Mo"}}, "at_the_top": {"bonds_to_the_slab_Å": {"C1–Si(s)": [1.93], "C1–Mo(s)": [2.34], "C4–Mo(s)": [2.21, 2.24]}, "own_bonds_Å": {"C1–H2": 1.1, "C1–H3": 1.09, "C4–H5": 1.1, "C4–H6": 1.1}, "bader_charge_e": -1.11, "bader_charges_e": {"C1": -0.78, "H2": 0.04, "H3": 0.05, "C4": -0.47, "H5": 0.04, "H6": 0.02}, "work_function_eV": {"clean": 4.92, "with_it": 4.55}, "d_band_centre_of_the_bonded_atoms_when_clean_eV": -0.32, "largest_move_of_a_slab_atom_Å": 0.17, "wavenumbers_cm-1": "393i 182 228 247 449 524 649 712 823 889 949 962 1329 1345 2955 2965 3029 3071", "structure_Å": "C1 0.00 0.00 1.23; H2 -0.44 0.96 1.52; H3 0.33 -0.58 2.09; C4 1.94 0.81 0.94; H5 1.56 1.66 1.52; H6 2.52 0.14 1.58; Mo(s) 1.05 -0.21 -0.85; Si(s) -1.27 -0.92 0.10; Mo(s) 2.87 1.71 -0.85"}}, "notes": ["No barrier was sought between the gas and its adsorbed state."], "run_times": ["a search for a fragment's poses with the learned potential PET-MAD (60 atoms): 127 s on 16 vCPUs (AMD EPYC).", "a search for a step's saddles with the learned potential PET-MAD (60 atoms): 466 s on 16 vCPUs (Intel Xeon).", "rev-vdW-DF2 search for a saddle and its ends in our DFT code, with the learned potential PET-MAD choosing the steps (60 atoms): 425 s on 16 vCPUs (Intel Xeon).", "rev-vdW-DF2 relaxation of a slab in our DFT code (54 atoms): 20 s on 16 vCPUs (AMD EPYC).", "rev-vdW-DF2 single point on a slab in our DFT code, with a search for lower electronic states, 3 runs (54 to 60 atoms): 14 to 258 s each on 16 vCPUs (AMD EPYC, Intel Xeon).", "r²SCAN+rVV10 single point on a slab in our DFT code, with a search for lower electronic states, 2 runs (54 to 60 atoms): 85 to 105 s each on 16 vCPUs (AMD EPYC, Intel Xeon).", "optB88-vdW single point on a slab in our DFT code, with a search for lower electronic states, 2 runs (54 to 60 atoms): 19 to 57 s each on 16 vCPUs (AMD EPYC, Intel Xeon).", "RPBE single point on a slab in our DFT code, with a search for lower electronic states, 2 runs (54 to 60 atoms): 16 to 50 s each on 16 vCPUs (AMD EPYC, Intel Xeon).", "searches for saddles and their ends with a learned potential, and not DFT (60 atoms): 17 s on one shared H100.", "rev-vdW-DF2 force constants of an adsorbate by finite differences in our DFT code (60 atoms): 1,418 s on 16 vCPUs (Intel Xeon)."]}